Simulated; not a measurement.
{"property": "adsorption energy", "adsorbate": "pyridine", "adsorbate_name": "pyridine", "adsorbate_formula": "C5H5N", "surface": "Pt(111), with a quarter layer of O in fcc hollows (2×2)", "series": ["Adsorption of pyridine on metals with adsorbed O, changing the metal, with its usual cover of O"], "definition": "The energy of the slab with one adsorbate, less those of the relaxed clean slab and the free adsorbate, so that a negative one means binding. It has no zero-point, thermal or spin–orbit term.", "method": "Plane-wave PAW DFT, with a dipole correction and Gaussian smearing of 0.2 eV, extrapolated to none. r²SCAN+rVV10 relaxed the slabs at a cutoff of 570 eV with a shifted 2×2 mesh, and their energies are single points with a Γ-centred 3×3 mesh. rev-vdW-DF2 and vdW-DF2 each relaxed the lowest structure and its references again, with no search of its own (so a looser form may be lower in it) and with the slab scaled to its own lattice, at 510 eV (570 for vdW-DF2). The free adsorbate is in a box, at Γ with 0.01 eV of smearing, relaxed from a conformer that the learned potential OrbMol chose. The DFT code's cutoffs are the middle of a smooth edge, and its single points have its search for lower electronic states. The slab's runs have no spin.", "slab": "The slab was cut from the bulk crystal, with 4 atomic layers. The lowest 2 are held at the bulk's places. Its cell has 64 Pt and 4 O, and one adsorbate on one side, which is 0.94 per nm².", "search": "The learned potential PET-MAD with D3 and another learned potential proposed poses from 240 starts and 64 further moves. DFT took a few steps in 10 trials, and went on to relax 6. The search was for the whole molecule, and didn't look for its reactions, whose products may lie much lower. Starts were put in contact, so a barrier may lie between the gas and a structure here.", "known_errors": "This sort of face wasn't checked against measurements. On others r²SCAN+rVV10 mostly bound small adsorbates too strongly, with mean errors of 23% for atoms, radicals and CO on bare metals, 31% for other molecules there and 41% on bare conducting compounds. Against the RPA on its own structures, on Cu, Ru, Mo and TiN, r²SCAN+rVV10 bound molecules more strongly by 0.42 eV on average (44%, in 38 cases), and atoms and radicals by 0.45 eV (12%, in 17). rev-vdW-DF2 did so by 21% and 13%. In 70 random cases, two searches that were at least as thorough as this one differed by over 0.05 eV in five (by up to 1.2 eV, or about 50%), and in a sixth only one of them found a minimum with the molecule whole. So a lower structure is missed in a few per cent or more. In 25 cases, 1.3 to 2 times the area moved the energy by 0.02 eV on average (1%), and 0.19 at most. On ten metallic faces two more held layers moved CO's and O's energies by 0.06 eV on average (2%), and by 0.13 at most.", "adsorption_energy_eV": {"r²SCAN+rVV10": -1.45, "rev-vdW-DF2": -1.26, "vdW-DF2": -0.98}, "agreement": "The 3 functionals agree on the sign. They span 0.47 eV, or 32% of r²SCAN+rVV10's value.", "lower_product_from_another_start": {"about": "So in r²SCAN+rVV10 the whole adsorbate is at best metastable. The barrier to this wasn't calculated and may be high, and other products may lie lower.", "binding": "It is split into C5H4N (bonded to the surface's O and Pt) and H (bonded to the surface's Pt). Within the adsorbate 1 C–H bond opened. Within the slab 2 Pt–O bonds opened.", "energy_from_the_same_zero_eV": {"r²SCAN+rVV10": -2.31, "rev-vdW-DF2": -2.03, "vdW-DF2": -1.28}}, "log10_of_the_desorption_rate_per_s": {"about": "Only an estimate, which takes the binding energy for the barrier. Its prefactor of 1e16 per second is assumed, and could be off by two or three powers of ten. Each 0.1 eV of error in the energy is about another, and r²SCAN+rVV10 mostly binds too strongly, so the true rate is probably higher, and may lie outside the range. A reaction may come first.", "150 °C": {"r²SCAN+rVV10": -1, "range_over_the_functionals": [-1, 4]}, "300 °C": {"r²SCAN+rVV10": 3, "range_over_the_functionals": [3, 7]}}, "in_r²SCAN+rVV10": {"geometry": {"about": "A bond here is a distance within 0.4 Å of the sum of two covalent radii, or 0.3 Å with H.", "binding": "Its N is bonded to 1 Pt of the surface.", "bonds_to_the_surface": {"adsorbate N (which had bonds to 2 C) to surface Pt": {"ang": [2.12], "bond_index_ICOBI": [0.38]}}, "height_of_its_lowest_N_over_the_outermost_O_ang": 1.06, "its_most_changed_bonds_free_and_adsorbed_ang": {"C–N": [[1.334, 1.346], [1.334, 1.345]]}, "angles_free_and_adsorbed_deg": {"at its bonded N": [[117.1], [118.0]]}, "largest_move_in_the_slab_but_for_H_ang": {"Pt": 0.22}, "shortest_distance_to_its_periodic_images_ang": 7.37}, "parts_of_the_energy_eV": {"straining_the_slab": 0.19, "straining_the_adsorbate": 0.03, "joining_the_two_in_those_shapes": -1.67}, "rVV10's_term_within_the_whole_eV": -0.45, "bader_charges_e": {"net_on_the_adsorbate's_atoms": 0.23, "at_its_closest_bonds_before_and_after": {"adsorbate N (which had bonds to 2 C)": [-1.24, -1.23], "surface Pt": [-0.06, 0.15]}}, "dipole_of_the_free_adsorbate_debye": 2.27, "work_function_clean_and_covered_eV": [5.89, 4.25], "d_band_centre_of_the_clean_site_from_the_fermi_level_eV": {"Pt": -2.42}, "other_relaxed_structures": [{"binding": "1 of its C is bonded to 1 O of the surface; 4 of its C are each bonded to 1 Pt of the surface; its N is bonded to 1 Pt of the surface. Within the slab 2 Pt–O bonds opened.", "closest_bonds": ["adsorbate C (which had bonds to 2 C and 1 H) to surface O (which had bonds to 3 Pt), 1.39 Å", "adsorbate C (which had bonds to 2 C and 1 H) to surface Pt (which had 1 O among its neighbours), 2.17 Å"], "energy_from_the_same_zero_eV": -0.92}], "structure": {"about": "In Å, from the slab's nearest atom, with z along the outward normal.", "cell_ang": [[11.102, 0.0, 0.0], [-5.551, 9.615, 0.0], [0.0, 0.0, 29.0]], "adsorbate": ["C -0.16 3.64 3.86", "C -0.27 2.40 3.23", "C -0.20 2.33 1.85", "N -0.03 3.42 1.08", "C 0.07 4.62 1.69", "C 0.01 4.76 3.07", "H -0.22 3.72 4.94", "H -0.40 1.49 3.79", "H -0.27 1.38 1.34", "H 0.21 5.48 1.05", "H 0.10 5.75 3.49"], "nearest_atoms_of_the_slab": ["O 0.00 0.00 0.00", "Pt 0.00 3.27 -1.03", "Pt 1.36 5.71 -1.20", "Pt -1.36 5.71 -1.17", "Pt -1.45 0.86 -1.15", "O 2.77 4.87 0.02", "Pt 1.44 0.87 -1.12", "O -2.77 4.86 0.02", "Pt -0.01 8.01 -1.12", "Pt -2.79 3.20 -1.11", "Pt 2.78 3.20 -1.11"]}}, "as_the_other_functionals_relaxed_it": {"rev-vdW-DF2": {"lattice_longer_by_percent": 0.7, "bond_from_its_N_to_Pt_ang": 2.13}, "vdW-DF2": {"lattice_longer_by_percent": 4.9, "bond_from_its_N_to_Pt_ang": 2.24}}, "orbital_levels_from_the_vacuum_eV": {"about": "An empty level within 1.2 eV of the vacuum is left out.", "r²SCAN+rVV10": {"free_adsorbate": {"highest_filled": -6.22, "lowest_empty": -1.66}}}, "runs_below": "They are those on the slab with its adsorbate, and any that ran out of memory. The references' had like inputs, and are left out with their warnings. The first steps were stopped after six on purpose, which the DFT code can call a failure.", "run_times": ["relaxations with a learned potential, and not DFT (79 atoms): 31 s on one shared H100.", "search for poses with the learned potential PET-MAD-S 1.6.0 and D3 (79 atoms): 948 s on 16 vCPUs (Intel Xeon).", "r²SCAN+rVV10 first steps from several poses in the DFT code, 3 runs (79 atoms): 1,331 to 2,616 s each on 8 vCPUs (Intel Xeon).", "r²SCAN+rVV10 relaxation, 4 runs (79 atoms): 180 to 1,123 s each on 8 vCPUs (Intel Xeon).", "r²SCAN+rVV10 single point, 4 runs (79 atoms): 397 to 819 s each on 8 vCPUs (AMD EPYC, Intel Xeon).", "rev-vdW-DF2 relaxation, 2 runs (79 atoms): 206 to 650 s each on 8 vCPUs (AMD EPYC).", "rev-vdW-DF2 single point, 2 runs (79 atoms): 122 to 324 s each on 8 vCPUs (AMD EPYC, Intel Xeon).", "vdW-DF2 relaxation, 2 runs (79 atoms): 446 to 626 s each on 8 vCPUs (AMD EPYC).", "vdW-DF2 single point, 2 runs (79 atoms): 86 to 284 s each on 16 vCPUs (AMD EPYC, Intel Xeon)."]}